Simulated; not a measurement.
{"formula": "Li2GeO3", "space_group": "Cmc2_1", "property": "point defect", "of": {"defect": "interstitial H"}, "method": {"name": "DD-RSH-CAM supercell at one k-point, with the atoms held where r²SCAN left them after a search in PBEsol, and corrected for its size", "program": "VASP 6.6.1, with our DFT code for the band gap and the permittivities, and pydefect 0.10.1 for the correction"}, "notes": ["Charges from +1 to −1 were calculated, in a supercell of 72 atoms whose images lie 9.6 Å apart. There, at one mean-value k-point, away from Γ, VASP relaxed twelve defect structures with PBEsol, and then, with r²SCAN, the best at each charge that the defect held. A relaxation stops, often at its first step in the second functional, once it is predicted to gain under 4 meV more in the first or 8 meV in the second, and that gain is counted. One that runs out of steps may have up to 50 meV left. The size correction (after Kumagai and Oba) uses a static permittivity of 5.8 to 7.5 by axis.", "VASP then ran DD-RSH-CAM on four of the defect's structures and on the perfect cell, with the atoms held. Those are the states that were stable in r²SCAN or might become so, and the hybrid hasn't tested any other charge. The valence-band top is the perfect cell's highest level, moved by r²SCAN's step from its k-point to the true top, and the gap of 8.1 eV is DD-RSH-CAM's by our DFT code. DD-RSH-CAM's share of exact exchange falls from 100% at short range to 35% at long range, which is the inverse of the crystal's electronic permittivity, and is half way between at 0.3 Å.", "Only its likeliest places were calculated, so a lower one may have been missed. Only the nearest neighbours are listed, so longer bonds may be left out.", "In our tests on nine oxides of Zn, Cd or main-group metals, DD-RSH-CAM's gap was always wider than the measured one, by 0.7 eV on average. So this gap may be too wide, and levels may lie nearer one edge or both than is given.", "The remaining notes are on the crystal's structure and ground state.", "The gap in r²SCAN is typically 20 to 30% too narrow, by our tests."], "caution": "Some of these results are doubtful; see the notes after them.", "structure": {"cell": {"a": 9.583, "b": 5.449, "c": 4.852}, "sites": [["Li", "8b", 0.1755, 0.158, 0], ["Ge", "4a", 0, 0.3209, 0.4912], ["O", "4a", 0, 0.3655, 0.8621], ["O", "8b", 0.1532, 0.1813, 0.3974]], "relaxed_in": "r²SCAN", "starting_structure": "a measured one from the Crystallography Open Database"}, "values": {"host_band_gap_eV": 8.1, "stable_charges": [1, -1], "transition_levels": [{"charges": "+1/-1", "above_valence_band_eV": 6.22, "below_conduction_band_eV": 1.88}]}, "ground_state": {"method": "r²SCAN", "program": "our DFT code", "energy_above_hull_meV_per_atom": 5, "magnetic_order": "none"}, "notes_on_the_results": {"notes": ["As the Fermi level rises through the gap, the defect's charge goes from +1 to −1. (+1/−1) lies 6.22 eV above the valence-band top and 1.88 eV below the conduction-band bottom. It takes more than one electron at once (negative U), and there the charge 0 lies 0.91 eV higher.", "Counting from the valence-band top, the study from r²SCAN's energies, in HSE06's gap of 5.7 eV, has (+1/0) at 4.36 eV; (0/−1) at 4.40 eV. That puts (+1/0) 1.31 eV and (0/−1) 1.27 eV below HSE06's conduction-band bottom. That study's energy at a charge of 0 isn't plain r²SCAN's, whose self-interaction tends to spread a carrier. The trapped electron's energy is taken from its orbital, as calculated in the same structure without that carrier. Not all of that study's levels are settled.", "At a charge of +1, it has 1 O at 1.01 Å, and one Li atom has moved 0.8 Å away from it. At a charge of −1, it has 1 Ge at 1.55 Å.", "With self-interaction taken out, the study in r²SCAN traps an electron 1.31 eV from the conduction-band bottom, at a charge of 0. Methods can differ by half an eV or more on such a carrier, even on one structure.", "The remaining notes are on the crystal's structure and ground state.", "The crystal lies 5 meV per atom above another structure of this formula, one built by analogy with a form of Li₂SnO₃, in space group C2/c."], "on_the_method": {"known_error": "This sort of defect wasn't checked systematically, but donors' levels deeper than 0.1 eV were 0.4 eV from measured ones on average, and anion vacancies' 0.2 eV."}}, "run_times": {"this_property": ["Our DFT code, r²SCAN DFPT permittivity and Born charges with their ground state (12 atoms, 96 k-points, further k-points of its own for the field's response): 11 s on 4 vCPUs (Intel Xeon 6975P-C).", "Our DFT code, RPA@r²SCAN dielectric matrix at one q-point with its ground state (12 atoms, 6 k-points, 1,137 empty bands, 150 eV screening cutoff): 38 s on 16 vCPUs (AMD EPYC).", "Our DFT code, DD-RSH-CAM single point (12 atoms, 48 k-points): 34 s on 16 vCPUs (Intel Xeon Platinum 8175M).", "Our DFT code, DD-RSH-CAM's screened stand-in single point with band energies (12 atoms, 48 k-points, bands at 3 k-points): 46 s on 16 vCPUs (AMD EPYC).", "Our DFT code, r²SCAN single point (12 atoms, 96 k-points): 5 s on 4 vCPUs (Intel Xeon 6975P-C).", "Our DFT code, HSE06 single point with band energies (12 atoms, 48 k-points, bands at 3 k-points): 31 s on 16 vCPUs (AMD EPYC).", "Our DFT code, r²SCAN single point with band energies (12 atoms, 162 k-points, bands at 4 k-points): 13 s on 4 vCPUs (AMD EPYC).", "Our DFT code, r²SCAN DFPT Γ-point phonons, permittivity and Born charges with their ground state (12 atoms, 96 k-points, further k-points of its own for the field's response): 35 s on 4 vCPUs (AMD EPYC 9R45).", "pydefect, finite-size charge corrections, 22 runs: 2 to 4 s each on 4 vCPUs (AMD EPYC), summing to 59 s.", "Its runs, timed or not, include those on the perfect crystal, and the semilocal search for the defect's structures."]}}